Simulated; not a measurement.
{"formula": "ZrCuSiAs", "space_group": "P4/nmm", "property": "surface energy and work function", "of": {"face": "(1 0 2)", "termination": "CuSi, with Zr at 0.17 Å beneath it as cut"}, "method": {"name": "r²SCAN on a slab", "program": "dft", "known_error": "In our r²SCAN tests, work functions were 0.2 eV too low on average and up to 0.7 (37 faces of 16 crystals), and five elements' mean surface energies within 21% of measurement; compounds' are untested."}, "notes": ["The surface stress is rough: in our test on one face of a metal, it went from 0.8 to 1.9 N/m with the mesh and the thickness.", "The cut breaks 13.5 Zr–Cu (3.26 Å), 9.0 Zr–As (2.77 Å), 4.5 Cu–As (2.50 Å), 4.5 Cu–Cu (2.58 Å), 4.5 Si–Si (2.58 Å), 4.5 Zr–Si (2.82 Å) and 4.5 Zr–Zr (3.65 Å) bonds per nm², for the two new faces together.", "The slab is bare and stoichiometric. A learned potential (PET-OMat) chose its cut and starting positions, from which r²SCAN relaxed it. A reconstruction may have been missed, and no other thickness was tried."], "structure": {"origin_choice": 2, "cell": {"a": 3.65, "c": 9.707}, "sites": [["Zr", "2c", 0.25, 0.25, 0.2785], ["Cu", "2a", 0.75, 0.25, 0], ["Si", "2b", 0.75, 0.25, 0.5], ["As", "2c", 0.25, 0.25, 0.8245]], "relaxed_in": "r²SCAN", "starting_structure": "a calculated one from the Materials Project", "slab": {"atoms": 32, "thickness_A": 11.7, "surface_cell": {"a": 3.65, "b": 12.15, "gamma": 90.0}}}, "values": {"surface_energy_J_per_m2": 1.35, "work_function_eV": 4.18, "tensile_surface_stress_averaged_over_directions_N_per_m": 0.9, "outer_atoms_move_out_from_slab_middle_A": {"Si": -0.11, "Cu": -0.23}}, "ground_state": {"method": "r²SCAN", "program": "dft", "energy_above_hull_meV_per_atom": 14, "magnetic_order": "none"}, "run_times": {"this_property": ["The learned potential PET-OMat, first guess at the structure, which DFT may not use (8 atoms): 7 s on 4 vCPUs (Intel Xeon).", "The learned potential PET-OMat, screening and relaxations of candidate slabs, 4 runs (at most 112 atoms): from 18 s (1 face) to 2.0 min (12 faces) on 16 vCPUs (AMD EPYC), summing to 4.3 min.", "r²SCAN relaxation in a fixed cell (32 atoms, 30 k-points, cell with vacuum, 5 steps): 4 s on one H100 GPU.", "r²SCAN relaxation in a fixed cell (16 atoms, 100 k-points, cell with vacuum, 4 steps): 43 s on 4 vCPUs (Intel Xeon 6975P-C).", "r²SCAN relaxation in a fixed cell (24 atoms, 40 k-points, cell with vacuum, 5 steps): 37 s on 16 vCPUs (AMD EPYC).", "r²SCAN single point, 5 runs: from 17 s (8 atoms, 1,575 k-points) to 85 s (32 atoms, 75 k-points, cell with vacuum) on 4 vCPUs, summing to 3.9 min.", "r²SCAN single point (24 atoms, 90 k-points, cell with vacuum): 35 s on 16 vCPUs (AMD EPYC).", "Together these used 1.8 vCPU-hours and 4 s of an H100.", "These runs were for 3 cuts of its faces together."]}}